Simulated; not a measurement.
{"formula": "Ba5Al2Ge7", "space_group": "C2/m", "property": "electric field gradients and quadrupole couplings", "method": {"name": "r²SCAN", "program": "dft", "known_error": "In our tests on 74 crystals, 83 quadrupole couplings of various elements lay typically 10% from the measured ones, and within 25% four times in five, though small ones can be far off."}, "notes": ["The gradients are for atoms at rest. Vzz is the tensor's principal value of largest size. A coupling is the size of eQVzz/h, for the isotope's tabulated quadrupole moment Q (Stone, IAEA, INDC(NDS)-0833, 2021). A site's number counts its element's sites in the structure's order."], "values": {"sites": {"Ba1": {"Vzz_1e21_V_per_m2": -2.21, "asymmetry": 0.58, "isotope": "137Ba", "quadrupole_coupling_size_MHz": 12.6, "highest_NQR_line_MHz": 6.64}, "Ba2": {"Vzz_1e21_V_per_m2": -2.74, "asymmetry": 0.73, "isotope": "137Ba", "quadrupole_coupling_size_MHz": 15.6, "highest_NQR_line_MHz": 8.49}, "Ba3": {"Vzz_1e21_V_per_m2": 3.64, "asymmetry": 0.28, "isotope": "137Ba", "quadrupole_coupling_size_MHz": 20.8, "highest_NQR_line_MHz": 10.5}, "Ba4": {"Vzz_1e21_V_per_m2": -3.59, "asymmetry": 0.38, "isotope": "137Ba", "quadrupole_coupling_size_MHz": 20.5, "highest_NQR_line_MHz": 10.5}, "Al1": {"Vzz_1e21_V_per_m2": 2.13, "asymmetry": 0.63, "Vzz_axis": "along b", "isotope": "27Al", "quadrupole_coupling_size_MHz": 7.54, "highest_NQR_line_MHz": 2.12}, "Al2": {"Vzz_1e21_V_per_m2": 0.64, "asymmetry": 0.21, "Vzz_axis": "at 90° to its shortest bond (to Ge)", "isotope": "27Al", "quadrupole_coupling_size_MHz": 2.28, "highest_NQR_line_MHz": 0.678}, "Ge1": {"Vzz_1e21_V_per_m2": 12.3, "asymmetry": 0.08, "isotope": "73Ge", "quadrupole_coupling_size_MHz": 58.4, "highest_NQR_line_MHz": 9.73}, "Ge2": {"Vzz_1e21_V_per_m2": -9.1, "asymmetry": 0.53, "isotope": "73Ge", "quadrupole_coupling_size_MHz": 43.1, "highest_NQR_line_MHz": 7.02}, "Ge3": {"Vzz_1e21_V_per_m2": 10.2, "asymmetry": 0.64, "isotope": "73Ge", "quadrupole_coupling_size_MHz": 48.4, "highest_NQR_line_MHz": 7.79}, "Ge4": {"Vzz_1e21_V_per_m2": -5.94, "asymmetry": 0.21, "isotope": "73Ge", "quadrupole_coupling_size_MHz": 28.2, "highest_NQR_line_MHz": 4.68}, "Ge5": {"Vzz_1e21_V_per_m2": 9.88, "asymmetry": 0.03, "isotope": "73Ge", "quadrupole_coupling_size_MHz": 46.8, "highest_NQR_line_MHz": 7.8}, "Ge6": {"Vzz_1e21_V_per_m2": -8.97, "asymmetry": 0.54, "isotope": "73Ge", "quadrupole_coupling_size_MHz": 42.5, "highest_NQR_line_MHz": 6.91}}}, "structure": {"cell": {"a": 8.699, "b": 10.393, "c": 18.571, "beta": 103.52}, "sites": [["Ba", "4g", 0, 0.2095, 0], ["Ba", "4h", 0, 0.2513, 0.5], ["Ba", "4i", 0.2613, 0, 0.8562], ["Ba", "8j", 0.153, 0.2224, 0.2891], ["Al", "4i", 0.2755, 0, 0.5718], ["Al", "4i", 0.4228, 0, 0.2329], ["Ge", "4i", 0.0849, 0, 0.6523], ["Ge", "4i", 0.1404, 0, 0.144], ["Ge", "4i", 0.2048, 0, 0.4335], ["Ge", "4i", 0.319, 0, 0.0474], ["Ge", "4i", 0.4401, 0, 0.3676], ["Ge", "8j", 0.1482, 0.3142, 0.8578]], "relaxed_in": "r²SCAN", "starting_structure": "a calculated one from the Materials Project"}, "ground_state": {"method": "r²SCAN", "program": "dft", "energy_above_hull_meV_per_atom": 3, "magnetic_order": "none"}, "notes_on_the_results": {"notes": ["By Löwdin's projections, Al1's p orbital along the axis of Vzz holds 0.71 electrons, and the two across it 0.68 each on average; Al2's p orbital along the axis of Vzz holds 0.70 electrons, and the two across it 0.66 each on average. These counts move charge from anions to cations, so they compare only between sites with like neighbours, and to about 0.03 electron. In our tests an imbalance of under 0.2 electron followed the gradient poorly.", "At Ba1, Ba2, Ba3, Ba4, Ge1, Ge2, Ge3, Ge4, Ge5 and Ge6, a coarser mesh of k-points may change the gradient by up to a quarter, or by 0.04 × 10²¹ V/m² where it is small."]}, "run_times": {"this_property": ["r²SCAN single point with electric field gradients, 2 runs (28 atoms): 36 s (75 k-points) and 37 s (147 k-points) on 16 vCPUs (AMD EPYC).", "r²SCAN single point (28 atoms, 120 k-points): 42 s on 16 vCPUs (AMD EPYC).", "Together these used 31 vCPU-minutes."]}}